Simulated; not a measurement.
{"formula": "NiNb2O6", "space_group": "Pbcn", "property": "relaxed structure and ground state", "method": {"name": "revPBE+D3", "program": "dft", "in_general": "The crystal is relaxed with density functional theory in a plane-wave PAW code, using revPBE+D3, with spin. That is revPBE, a GGA functional, with the D3(BJ) correction for dispersion forces. DFT starts from a learned potential's guess (PET-MAD or PET-OMat) where that lies near the starting structure, and from the starting structure too where the guess goes far. A few collinear magnetic orders are tried wherever a moment survives, and the relaxation keeps the starting symmetry unless such an order lowers it. All this is at 0 K, for perfectly ordered crystals, without zero-point energy, spin–orbit coupling or a Hubbard U."}, "caution": "Some of these results are doubtful; see the notes after them.", "structure": {"cell": {"a": 14.01, "b": 5.705, "c": 5.024}, "sites": [["Ni", "4c", 0, 0.1525, 0.25], ["Nb", "8d", 0.1584, 0.3177, 0.7421], ["O", "8d", 0.0783, 0.1148, 0.9127], ["O", "8d", 0.0929, 0.3921, 0.4175], ["O", "8d", 0.2445, 0.378, 0.0718]], "relaxed_in": "revPBE+D3", "starting_structure": "a measured one from the Crystallography Open Database", "before_relaxation": {"space_group": "Pbcn", "cell": {"a": 14.032, "b": 5.687, "c": 5.033}, "sites": [["Ni", "4c", 0, 0.1554, 0.25], ["Nb", "8d", 0.1591, 0.319, 0.745], ["O", "8d", 0.079, 0.117, 0.912], ["O", "8d", 0.094, 0.391, 0.425], ["O", "8d", 0.243, 0.378, 0.078]]}}, "values": {"volume_Å3_per_atom": 11.15, "density_g_per_cm3": 5.63, "formation_energy_eV_per_atom": -2.104, "band_gap_eV": 1.36, "least_direct_gap_eV": 1.37, "magnetic_order": "ferromagnetic", "net_spin_moment_μB_per_formula_unit": 2.0, "largest_atomic_spin_moment_μB": 1.54}, "measured": ["Measured at an unlisted temperature: a = 14.032 Å, b = 5.687 Å and c = 5.033 Å (Wichmann and Müller-Buschbaum, Zeitschrift für anorganische und allgemeine Chemie, 1983; COD 2002316). The relaxed volume is the same. In the measured cell, the relaxed fractional coordinates put every atom within 0.05 Å of its measured place."], "notes_on_the_results": {"notes": ["Relaxed NiNb₂O₆: space group Pbcn, 36 atoms in the primitive cell, 11.15 Å³ per atom, 5.63 g/cm³", "Neighbours: Ni has 6 O (2 at 2.03, 2 at 2.05 and 2 at 2.07 Å) [NiO₆ octahedron, angles 83 to 97°]. Nb has 6 O at 1.83 to 2.28 Å [NbO₆ octahedron, uneven bonds, angles 76 to 106°]. O1 has 1 Nb at 1.83 Å and 2 Ni at 2.03 and 2.05 Å. O2 has 2 Nb at 1.92 and 2.09 Å and 1 Ni at 2.07 Å. O3 has 3 Nb (1 at 1.96, 1 at 2.08 and 1 at 2.28 Å). The shortest Ni–Ni distance is 3.06 Å, Nb–Nb 3.26 Å and Ni–Nb 3.45 Å.", "Formation energy: −2.104 eV per atom, from ferromagnetic fcc Ni (space group Fm-3m), bcc Nb (space group Im-3m) and O₂ molecules.", "D3's coefficients for Ni aren't steady in this crystal. As its lengths go from 85% to 102%, their change moves D3's energy by 10.4 meV per atom, by the program s-dftd3. In our tests of HSE06+D3, crystals in which it moved by over 8 meV per atom typically came out 2% larger in volume than in r²SCAN+rVV10, and others 3% smaller. So this cell and its energy may be false.", "Magnetism: undecided, since the lowest states are too close to rank with confidence. One has opposed spins and no net moment, and the results here are for another, which is ferromagnetic, with a net moment of 2.00 μB per formula unit (μ₀M = 0.232 T). The moments within atomic spheres, whose radii are about 0.4 of each atom's shortest bond and so grow with it, are Ni 1.54, O1 0.09, O2 0.04 μB.", "No state is clearly lower than this one, of those found from 12 collinear starts. On the structure relaxed from parallel spins, rougher runs with fewer k-points give the states these energies in meV per Ni, by the share of Ni–Ni pairs that are opposed: none at 3.06 Å, all at 4.69 Å, none at 5.02 Å and half at 7.52 Å, −0.9; none at 3.06 Å, none at 4.69 Å, none at 5.02 Å and all at 7.52 Å, −0.2; none at 3.06 Å, none at 4.69 Å, none at 5.02 Å and half at 7.52 Å, −0.2; parallel, 0; all at 3.06 Å, all at 4.69 Å, none at 5.02 Å and none at 7.52 Å, +2.3. With the full k-points, and relaxed only where that promised a gain, the best other state lies 0.8 meV per Ni lower. That is within these runs' error, and here parallel spins are shown. The gap depends on the order: in revPBE+D3 and on the same k-points, the other state, with opposed spins and no net moment, has a gap that is 0.07 eV wider. The list leaves out further states, from +1.2 up.", "Band gap (revPBE+D3): 1.36 eV, indirect, from a point near k = (0, 0.33, 0.17) to a point near k = (0, 0, 0.17). Both edges belong to the minority spin. The least direct gap within one spin is 1.37 eV, at a point near k = (0, 0.17, 0.17). Here k is in the reciprocal axes of the conventional cell."], "on_the_method": {"caveats": ["D3's coefficients for Ni aren't steady in this crystal. As its lengths go from 85% to 102%, their change moves D3's energy by 10.4 meV per atom, by the program s-dftd3. In our tests of HSE06+D3, crystals in which it moved by over 8 meV per atom typically came out 2% larger in volume than in r²SCAN+rVV10, and others 3% smaller. So this cell and its energy may be false.", "D3's coefficients change steeply with this crystal's size, which may have given it a false cell, energy, modulus or magnetic order."]}}, "run_times": {"this_calculation": ["The learned potential PET-OMat, first guess at the structure, which DFT may not use (36 atoms): 10 s on 4 vCPUs (AMD EPYC).", "revPBE+D3 single point, 10 runs (36 atoms): from 14 s (18 k-points, light settings) to 41 s (18 k-points, spin-polarised, light settings) on 4 vCPUs (AMD EPYC), summing to 4.6 min.", "revPBE+D3 single point, 10 runs (spin-polarised): from 21 s (72 atoms, 12 k-points, light settings) to 2.2 min (36 atoms, 96 k-points) on 16 vCPUs (Intel Xeon), summing to 9.3 min.", "revPBE+D3 relaxation (36 atoms, 24 k-points, spin-polarised, 7 steps): 31 s on 16 vCPUs (Intel Xeon).", "revPBE+D3 single point with band energies, 2 runs (36 atoms, 96 k-points, spin-polarised): 46 s (bands at 21 k-points) and 80 s (bands at 41 k-points) on 16 vCPUs (Intel Xeon).", "s-dftd3, D3 dispersion energies at several volumes (36 atoms): 1 s on 4 vCPUs (AMD EPYC).", "Together these used 3.5 vCPU-hours."]}}